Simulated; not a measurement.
{"material": "amorphous SiO₂/largely crystalline HfO₂ with an oxide layer of 75% Lu and 25% Sr", "family": "dipole layers between amorphous silica and largely crystalline hafnia", "design": {"dopant": "Lu", "codopant": "Sr", "share": 25}, "added_cations_1e14_per_cm2": {"Lu": 5.44, "Sr": 1.81}, "method": "Learned potentials made this structure. NEP89 quenched the two films, and PET-MAD relaxed them, and then, with every mass set to 25 u, melted the middle of the stack at 5000 K, held it at 3200 K for 4.5 ps, cooled it to 1400 K in 9 ps and then to 100 K, and relaxed it. r²SCAN at 500 eV (PAW, Γ point, dipole correction) then relaxed it for up to 12 steps, towards 0.12 eV/Å. Atoms tagged 0 stayed where the potentials put them, and those tagged 2 moved as one body. The undoped stacks' and crystalline oxides' values were calculated beforehand in the DFT code, with the same PAW files. A threshold shift is the vacuum step of a blank, which is the same stack with a layer of HfO₂, less this stack's.", "check_against_measurements": "This method missed its check: for six elements, differences between mean shifts were 0.32 V off, where 0.25 was allowed and predicting no change gives 0.44. That supports a large change's direction, and not its size. The other quantities are unchecked. No measured shift was compared for Lu. Measured with Sr alone, in other stacks: the most negative of five caps of unknown dose (Kirsch et al., Applied Physics Letters, 2008), whose shifts were 0.25 to 0.6 V in size (Sivasubramani et al., VLSI Symposium 2007).", "limits": "There is no silicon channel, gate metal or fixed charge, and the layer was put at the interface by hand. The potentials have no explicit long-range electrostatics. PET-MAD's energies favour large dipoles more than r²SCAN's do, so it probably exaggerates differences between layers. The slab's free faces can set its gap. The melt's height is fixed by an assumed volume for each oxide, which the added thickness mostly repeats.", "note": "This is one small glass. Its step scatters from glass to glass by 0.6 to 1.2 V, depending on the layer, so only the mean of many is a prediction. A state's shares are as the DFT code divides it among the atoms, and another division would give other shares.", "zero_of_the_shifts": "The blank only adds HfO₂ to HfO₂, which should shift nothing, yet its vacuum step lies 0.26 ± 0.05 V from that of the stack with no layer, for an unknown cause. So the zero of these shifts is unsure by about that much, and those from the blank were mostly more negative than the measured ones.", "threshold_shift_of_all_cells_V": {"mean": -0.418, "standard_error": 0.079, "cells": 126, "mean_from_the_stack_with_no_layer": -0.154}, "r2SCAN": {"vacuum_step_hafnia_less_silica_eV": -1.902, "slab_gap_eV": 4.079, "highest_filled_state_shares": {"Si": 0.0, "O": 0.87, "Hf": 0.02, "Sr": 0.01, "Lu": 0.1}, "lowest_empty_state_shares": {"Si": 0.0, "O": 0.39, "Hf": 0.61, "Sr": 0.0, "Lu": 0.0}, "threshold_shift_V": -0.403, "largest_force_left_eV_per_angstrom": 0.056, "dopants": {"Lu": {"effective_coordination_number": 4.66, "oxygen_bond_angstrom": 2.161, "share_of_its_oxygens_on_Si": 0.73, "share_of_its_oxygens_on_Hf": 0.36}, "Sr": {"effective_coordination_number": 5.7, "oxygen_bond_angstrom": 2.628, "share_of_its_oxygens_on_Si": 0.38, "share_of_its_oxygens_on_Hf": 0.62}}, "Si_O_Si_bridges": 39, "oxygens_on_one_Si": 18, "O_O_bonds": 0}, "structure_from_the_learned_potentials": {"cell_angstrom": [10.5, 10.5, 29.0], "elements": "Si O Si Si Si O O Si O O Si O O O O O Si O Si O O O O Si O Si Si O O O O Si O O O Si Si Si O O O Si Si Si Si O Si O O O O O O Si O O Si O O O O O O O O O Si O O Si O O Hf Hf O O O O Hf O Hf O O O O O O O Hf O O O O Hf Hf O O O Hf Hf O O Hf Hf O O O Hf O O O O O O O Hf Hf O Hf O O O O O O O O Hf O Hf O Hf Hf O O Hf O Hf O Hf O Hf Hf O Sr Sr O Lu Lu Lu O Lu O O Lu O O O Lu O O O O", "tags": "0001010000011000011101010110001101000011101101101010110000110100111010112122212111221112112122221221222122112211222122111122111212112112212211111111111111111111111", "positions_angstrom": [[4.517, 4.554, 6.128], [3.075, 4.313, 6.821], [4.161, 9.939, 6.145], [5.706, 9.888, 15.095], [8.043, 7.101, 6.211], [4.186, 0.48, 10.186], [4.951, 3.144, 5.472], [3.866, 0.668, 8.626], [1.1, 3.578, 8.488], [8.564, 9.489, 8.577], [5.426, 1.963, 6.488], [8.778, 1.417, 13.442], [8.842, 0.221, 11.0], [9.339, 2.092, 8.216], [1.422, 2.11, 6.381], [8.844, 5.83, 5.614], [1.598, 0.598, 6.961], [4.689, 9.807, 16.378], [1.754, 2.001, 12.977], [7.036, 8.893, 15.642], [9.036, 8.365, 6.273], [2.029, 9.046, 12.338], [6.899, 2.22, 7.054], [8.182, 7.932, 14.942], [2.257, 0.732, 8.44], [5.011, 6.362, 10.966], [8.92, 9.317, 10.151], [7.51, 6.721, 7.708], [4.508, 1.939, 7.842], [8.569, 0.456, 6.319], [7.881, 8.241, 10.805], [7.77, 7.054, 11.905], [5.689, 4.797, 7.235], [4.202, 4.992, 11.273], [2.621, 10.382, 5.926], [6.006, 6.187, 8.007], [9.541, 4.578, 6.33], [8.461, 1.982, 6.835], [3.15, 5.336, 13.606], [5.711, 6.186, 9.556], [6.261, 6.463, 12.048], [9.264, 9.726, 7.109], [3.705, 4.173, 12.59], [0.551, 8.574, 11.926], [1.624, 3.633, 6.935], [2.945, 0.966, 13.264], [9.657, 0.579, 12.385], [5.227, 0.574, 5.674], [10.148, 9.587, 12.925], [0.638, 4.596, 6.07], [9.786, 4.045, 13.057], [5.017, 7.252, 7.286], [8.019, 7.758, 13.362], [6.896, 5.13, 15.532], [9.304, 4.631, 7.963], [4.519, 5.859, 5.137], [5.155, 7.275, 5.66], [0.322, 10.137, 7.154], [9.647, 8.331, 15.518], [1.16, 2.558, 14.417], [6.736, 7.377, 5.276], [2.269, 3.405, 12.239], [4.384, 8.617, 5.239], [4.37, 9.854, 7.785], [8.707, 5.82, 11.512], [9.767, 3.674, 10.416], [8.865, 4.185, 11.692], [8.979, 3.137, 5.813], [10.444, 8.744, 10.429], [10.008, 3.449, 8.848], [0.549, 1.378, 12.076], [7.603, 3.767, 14.926], [3.701, 2.881, 22.343], [1.906, 6.729, 19.612], [8.944, 1.47, 21.858], [3.703, 1.509, 23.817], [1.954, 3.999, 22.041], [3.758, 8.005, 20.18], [0.202, 2.884, 22.338], [3.358, 0.457, 18.709], [5.28, 1.438, 19.643], [5.17, 9.236, 13.685], [5.449, 1.47, 21.857], [3.699, 6.769, 23.788], [3.22, 7.723, 15.075], [8.966, 2.75, 18.363], [4.759, 3.206, 13.246], [1.956, 9.256, 22.029], [5.251, 6.45, 19.754], [7.176, 2.325, 20.19], [7.201, 4.329, 23.861], [0.198, 7.885, 20.17], [3.698, 4.327, 23.863], [0.204, 8.139, 22.309], [5.449, 5.477, 23.427], [8.95, 3.996, 22.046], [10.122, 4.242, 16.25], [3.707, 9.565, 23.847], [8.954, 0.214, 23.435], [9.659, 2.737, 14.983], [5.449, 3.997, 22.051], [0.203, 4.329, 23.856], [7.204, 8.136, 22.313], [10.001, 6.293, 16.605], [0.2, 6.769, 23.781], [5.447, 6.724, 21.835], [3.69, 2.532, 20.268], [9.147, 6.625, 19.765], [5.458, 9.254, 22.032], [1.953, 6.729, 21.831], [8.932, 5.279, 18.226], [6.836, 5.209, 19.84], [7.198, 1.511, 23.818], [0.205, 9.566, 23.847], [0.203, 1.51, 23.808], [9.102, 1.312, 19.735], [3.705, 8.136, 22.311], [7.198, 6.769, 23.79], [7.2, 3.791, 18.511], [1.736, 2.805, 18.042], [9.027, 7.812, 17.968], [5.666, 2.542, 18.11], [8.945, 6.725, 21.832], [7.208, 9.566, 23.852], [0.885, 6.381, 15.175], [0.264, 5.323, 20.068], [9.633, 1.24, 16.135], [1.953, 5.477, 23.42], [4.195, 7.667, 11.424], [7.198, 2.883, 22.344], [0.201, 2.673, 20.23], [7.18, 8.819, 18.36], [8.951, 5.477, 23.422], [8.303, 10.444, 18.504], [7.328, 7.878, 20.104], [5.456, 0.215, 23.436], [1.957, 1.472, 21.856], [0.15, 3.991, 18.497], [8.954, 9.254, 22.03], [1.957, 0.215, 23.433], [5.466, 7.594, 18.059], [1.948, 1.602, 19.613], [3.948, 9.099, 18.187], [1.069, 5.795, 17.825], [3.023, 1.334, 15.973], [3.274, 5.864, 16.558], [7.486, 3.431, 11.799], [1.38, 8.516, 14.637], [3.864, 9.941, 11.946], [0.99, 5.282, 13.386], [5.714, 10.02, 19.116], [4.539, 7.14, 13.661], [0.349, 0.362, 19.114], [0.477, 7.109, 12.569], [6.674, 2.463, 13.473], [8.098, 6.355, 15.543], [3.601, 5.555, 19.223], [5.677, 5.803, 14.776], [10.216, 10.043, 17.168], [6.418, 4.889, 17.031], [2.372, 7.945, 18.023], [6.075, 0.896, 14.796], [1.491, 10.016, 16.065]]}, "structure_after_r2SCAN": {"cell_angstrom": [10.5, 10.5, 29.0], "elements": "Si O Si Si Si O O Si O O Si O O O O O Si O Si O O O O Si O Si Si O O O O Si O O O Si Si Si O O O Si Si Si Si O Si O O O O O O Si O O Si O O O O O O O O O Si O O Si O O Hf Hf O O O O Hf O Hf O O O O O O O Hf O O O O Hf Hf O O O Hf Hf O O Hf Hf O O O Hf O O O O O O O Hf Hf O Hf O O O O O O O O Hf O Hf O Hf Hf O O Hf O Hf O Hf O Hf Hf O Sr Sr O Lu Lu Lu O Lu O O Lu O O O Lu O O O O", "tags": "0001010000011000011101010110001101000011101101101010110000110100111010112122212111221112112122221221222122112211222122111122111212112112212211111111111111111111111", "positions_angstrom": [[4.517, 4.554, 6.128], [3.075, 4.313, 6.821], [4.161, 9.939, 6.145], [5.695, 9.789, 15.037], [8.043, 7.101, 6.211], [4.21, 0.476, 10.182], [4.951, 3.144, 5.472], [3.866, 0.668, 8.626], [1.1, 3.578, 8.488], [8.564, 9.489, 8.577], [5.426, 1.963, 6.488], [8.754, 1.348, 13.379], [8.789, 0.162, 10.972], [9.339, 2.092, 8.216], [1.422, 2.11, 6.381], [8.844, 5.83, 5.614], [1.598, 0.598, 6.961], [4.651, 9.711, 16.29], [1.73, 1.914, 12.901], [6.999, 8.776, 15.605], [9.036, 8.365, 6.273], [2.008, 8.988, 12.255], [6.899, 2.22, 7.054], [8.142, 7.821, 14.894], [2.257, 0.732, 8.44], [4.992, 6.282, 10.94], [8.887, 9.264, 10.132], [7.51, 6.721, 7.708], [4.508, 1.939, 7.842], [8.569, 0.456, 6.319], [7.843, 8.182, 10.763], [7.737, 7.0, 11.864], [5.689, 4.797, 7.235], [4.218, 4.888, 11.228], [2.621, 10.382, 5.926], [6.006, 6.187, 8.007], [9.541, 4.578, 6.33], [8.461, 1.982, 6.835], [3.117, 5.234, 13.536], [5.721, 6.154, 9.55], [6.235, 6.407, 12.026], [9.264, 9.726, 7.109], [3.686, 4.066, 12.53], [0.531, 8.518, 11.859], [1.624, 3.633, 6.935], [2.907, 0.869, 13.211], [9.633, 0.512, 12.327], [5.227, 0.574, 5.674], [10.129, 9.524, 12.866], [0.638, 4.596, 6.07], [9.742, 3.984, 13.03], [5.017, 7.252, 7.286], [7.992, 7.71, 13.313], [6.844, 5.023, 15.462], [9.304, 4.631, 7.963], [4.519, 5.859, 5.137], [5.155, 7.275, 5.66], [0.322, 10.137, 7.154], [9.61, 8.218, 15.453], [1.133, 2.469, 14.337], [6.736, 7.377, 5.276], [2.26, 3.3, 12.149], [4.384, 8.617, 5.239], [4.37, 9.854, 7.785], [8.682, 5.772, 11.482], [9.77, 3.65, 10.414], [8.83, 4.138, 11.664], [8.979, 3.137, 5.813], [10.413, 8.69, 10.373], [10.008, 3.449, 8.848], [0.517, 1.312, 11.997], [7.558, 3.671, 14.852], [3.655, 2.691, 22.241], [1.866, 6.575, 19.508], [8.898, 1.28, 21.755], [3.657, 1.318, 23.715], [1.908, 3.809, 21.938], [3.714, 7.838, 20.08], [0.156, 2.694, 22.236], [3.316, 0.303, 18.614], [5.232, 1.274, 19.537], [5.162, 9.142, 13.628], [5.404, 1.28, 21.755], [3.653, 6.578, 23.686], [3.179, 7.635, 15.008], [8.923, 2.594, 18.266], [4.714, 3.093, 13.217], [1.91, 9.065, 21.927], [5.206, 6.297, 19.642], [7.134, 2.159, 20.093], [7.156, 4.139, 23.759], [0.16, 7.723, 20.074], [3.652, 4.136, 23.761], [0.159, 7.949, 22.207], [5.404, 5.287, 23.324], [8.904, 3.806, 21.944], [10.08, 4.122, 16.188], [3.662, 9.375, 23.745], [8.909, 0.024, 23.332], [9.632, 2.638, 14.91], [5.404, 3.806, 21.949], [0.158, 4.139, 23.754], [7.158, 7.945, 22.211], [9.968, 6.156, 16.531], [0.155, 6.578, 23.679], [5.401, 6.534, 21.733], [3.647, 2.371, 20.167], [9.105, 6.473, 19.668], [5.413, 9.063, 21.93], [1.908, 6.538, 21.728], [8.88, 5.124, 18.148], [6.757, 5.021, 19.752], [7.153, 1.321, 23.716], [0.16, 9.376, 23.745], [0.158, 1.32, 23.706], [9.057, 1.158, 19.631], [3.66, 7.946, 22.208], [7.153, 6.579, 23.687], [7.153, 3.63, 18.414], [1.699, 2.658, 17.93], [8.977, 7.656, 17.888], [5.633, 2.364, 18.003], [8.9, 6.535, 21.729], [7.162, 9.376, 23.75], [0.847, 6.262, 15.096], [0.223, 5.16, 19.972], [9.618, 1.128, 16.048], [1.907, 5.287, 23.317], [4.148, 7.575, 11.382], [7.153, 2.692, 22.242], [0.16, 2.515, 20.127], [7.132, 8.661, 18.266], [8.905, 5.286, 23.32], [8.256, 10.287, 18.417], [7.268, 7.697, 20.002], [5.411, 0.024, 23.334], [1.912, 1.282, 21.753], [0.105, 3.834, 18.399], [8.908, 9.064, 21.928], [1.911, 0.024, 23.331], [5.419, 7.445, 17.945], [1.908, 1.453, 19.505], [3.909, 8.95, 18.077], [1.026, 5.661, 17.744], [2.96, 1.211, 15.89], [3.206, 5.751, 16.453], [7.45, 3.383, 11.744], [1.34, 8.41, 14.554], [3.86, 9.862, 11.899], [0.962, 5.211, 13.284], [5.666, 9.852, 19.025], [4.498, 7.043, 13.604], [0.308, 0.223, 19.001], [0.454, 7.058, 12.505], [6.648, 2.359, 13.395], [8.049, 6.241, 15.471], [3.558, 5.399, 19.116], [5.624, 5.705, 14.718], [10.161, 9.913, 17.068], [6.37, 4.751, 16.958], [2.331, 7.799, 17.924], [6.109, 0.786, 14.746], [1.453, 9.89, 16.0]]}, "run_times": ["melt and quench of 2 cells with the learned potential PET-MAD, 64 runs (163 atoms): 2,035 to 5,457 s each on 4 vCPUs (AMD EPYC, Intel Xeon).", "r²SCAN relaxation, 127 runs (163 atoms): 138 to 1,285 s each on 16 vCPUs (AMD EPYC, Intel Xeon).", "HSE06 single point, 4 runs (163 atoms): 678 to 1,212 s each on 16 vCPUs (Intel Xeon)."]}